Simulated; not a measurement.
{"formula": "YFe5B2", "space_group": "Immm", "property": "plasma frequency and Fermi velocity", "method": {"name": "r²SCAN", "program": "The DFT code and BoltzTraP2 26.3.1", "known_error": "In our tests on 28 metals, its plasma frequencies missed the measured ones by 13% in the median and were mostly too high, most of all in the magnets Fe and FeSn, at 1.7 and 2.6 times the measured."}, "notes": ["BoltzTraP2 interpolated the bands from 998 irreducible k-points. The sums over the Fermi surface are at 300 K, without spin–orbit coupling. The plasma frequency is Drude's, unscreened. All electrons are taken to have one mean free path λ, which isn't calculated. Correlations that make electrons heavier are left out.", "These are the figures of the magnetic order that is given, and can change much with that order.", "The remaining notes are on the crystal's structure and ground state.", "r²SCAN puts the magnetic metals Cr, Fe and Co too low in energy beside many of their compounds, so one that has been made can seem unstable, most of all where that element is among its competing phases.", "r²SCAN can give a metal moments that are too large, or that the real one lacks, and can choose the wrong order."], "structure": {"cell": {"a": 3.275, "b": 6.608, "c": 8.703}, "sites": [["Y", "2a", 0, 0, 0], ["Fe", "2d", 0.5, 0, 0.5], ["Fe", "8l", 0, 0.1843, 0.3385], ["B", "4j", 0.5, 0, 0.2504]], "relaxed_in": "r²SCAN", "starting_structure": "a calculated one from the Alexandria database"}, "values": {"plasma_frequency_eV": 4.09, "rms_fermi_velocity_1e5_m_per_s": 4.51, "resistivity_times_mean_free_path_1e-16_ohm_m2": 14.0, "lowest_plasma_frequency_eV": 3.72, "highest_plasma_frequency_eV": 4.27, "resistivity_times_mean_free_path_along_best_axis_1e-16_ohm_m2": 12.8, "resistivity_times_mean_free_path_along_worst_axis_1e-16_ohm_m2": 16.1, "spin_polarisation_of_current_percent": 34}, "ground_state": {"method": "r²SCAN", "program": "dft", "energy_above_hull_meV_per_atom": 27, "magnetic_order": "ferromagnetic"}, "notes_on_the_results": {"notes": ["The plasma frequency is 4.27 eV along b, 4.25 along a and 3.72 along c, with a root mean square of 4.09.", "The resistivity times λ is 12.8 × 10⁻¹⁶ Ω m² along a, 13.5 along b and 16.1 along c, with a harmonic mean of 14.0.", "The mean plasma frequency is 3.35 eV for the majority spin and 2.34 eV for the minority spin, which add in squares. In these sums the two spins have 0.17 and 0.20 states per eV and atom, with root-mean-square velocities of 5.39 and 3.55 × 10⁵ m/s. With one relaxation time, the current's spin polarisation is 34%, in favour of the majority spin."]}, "run_times": {"this_property": ["r²SCAN single point with band energies, 6 runs (8 atoms, 1,152 k-points, spin-polarised): from 11 s (bands at 144 k-points) to 24 s (bands at 499 k-points) on 16 vCPUs (AMD EPYC), summing to 1.9 min.", "BoltzTraP2, band interpolation and Boltzmann transport, 3 runs (8 atoms, 12 bands): from 8 s (356 irreducible k-points) to 14 s (998 irreducible k-points) on 4 vCPUs (AMD EPYC), summing to 31 s.", "Together these used 33 vCPU-minutes."]}}